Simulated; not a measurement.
{"material": "amorphous Sc₂O₃", "defect": "Si in place of Sc", "method": "These results are calculated by density functional theory, in the hybrid HSE06 unless a key names another functional. The film is modelled by 6 periodic cells, with no surface, which were chosen from 11 for a low energy and a wide gap. First the learned potential PET-MAD-S 1.6 quenched them from the melt at about 300 K/ps, with springs to keep hot anions from pairing. r²SCAN then aged each by keeping whichever of over 100 local disturbances lowered it, and r²SCAN+rVV10 relaxed it to zero stress. Plain r²SCAN then relaxed its atoms once more. Each site is a random Sc atom of a cell. The film only relaxes about the defect, and isn't melted or annealed with it, so an impurity that was there during growth may be bonded otherwise. Our plane-wave PAW DFT code relaxed each charge at fixed volume and spin, first in r²SCAN (500 eV) from distorted starts and from the neighbouring charges' structures, and then in HSE06 (450 eV) from the best of those, at Γ. Spin–orbit coupling and zero-point motion are left out. Charged cells have Kumagai and Oba's correction, and vertical levels that of Gake et al., both in our own code, with the film's dielectric constants from perturbation theory in r²SCAN, at Γ in one to three of its cells.", "known_error": "In our tests, mostly on vacancies, H and main-group guests in oxides and nitrides, a site's thermodynamic level in HSE06 moved by 0.05 eV in VASP at the same structures (root mean square), by 0.2 in a cell four times as large, and by 0.2 with 60% more starts, which moved a mean of six sites by 0.1. Most hardly moved, and a few by 1 eV or more. Those starts moved HSE06's vertical levels by 0.4 eV, and formation energies in both HSE06 and r²SCAN by 0.2, apart from two sites in Si₃N₄. Where we compared them, HSE06's gaps of such cells lay from about 1.5 eV under measured ones (SiO₂ and AlN) to about 1 over (Nb₂O₅), so whether a level near an edge is in a real film's gap isn't settled.", "check_against_measurements": "In HSE06, eleven vertical levels in amorphous oxides were 0.9 eV from measured absorption, photoemission and detrapping energies (root mean square), which misses our bar of 0.6, though an absorption also has the attraction that these leave out. The error in a change was 1.2 eV, against 2.1 for predicting none. HSE06's thermodynamic levels in two silicate glasses failed against redox potentials in melts: under 80% of pairs were in order, and changes were worse than predicting none. A melt compensates each charge and these cells don't, and the errors follow the defect's charge, by about 1 eV for each unit.", "definitions": "A level is the Fermi level at which two relaxed charges are equal in energy, whatever barrier lies between them. A vertical level keeps the atoms of its first charge, and has no attraction between electron and hole. Each method's edges are its own highest filled and lowest empty levels of the same cell with nothing added. They can be tail states, and they and the film's own traps can lie on the miscoordinated atoms that a fast quench leaves. U is the level at which a charge gains an electron less that at which it loses one. It is given only at sites where every carrier is on or beside the defect, and the spin on the Si changes in both steps with no bond between anions made or broken, so its mean needn't be the difference of the mean levels. A carrier counts as spread if under about half of it lies in a sphere of 15 atoms' volume. So small a cell can't hold a shallow, hydrogen-like state. A state with no unpaired electron is spin-restricted. Each method has its own state of each charge, which is the lowest that it found, except that one with a spread carrier has to be 0.7 eV lower to count, and one with a carrier trapped elsewhere 0.5 eV. Charges that weren't tried can be lower, as the film itself can trap further carriers. A bond is any contact within 0.45 Å of the covalent radii's sum that no third atom bridges at over 80°. Formation energies have the Fermi level at the method's own valence edge, and exchange atoms with Si and hcp Sc. They leave out what the glass itself gained, where undoing the defect shows a gain. If the Si held all the change, its formal valence would be the charge plus 3. An atom's spin or share is that in its Voronoi cell.", "charges_tried": ["+1", "0", "−1"], "site": "3 of 6", "place_angstrom": [2.25, 2.61, 11.27], "bonds_of_the_Sc_that_was_there_in_r2scan": "O at 2.03, O at 2.06, O at 2.07, O at 2.25, O at 2.26, O at 2.30 Å", "the_host_cells_atoms_by_number_of_bonds_in_r2scan": {"O": {"3": 7, "4": 50, "5": 6}, "Sc": {"5": 7, "6": 29, "7": 6}}, "structure_before_relaxing_made_from_the_r2scan_host": {"lattice_angstrom": [[10.972, 0.239, -0.041], [0.236, 10.695, 0.01], [-0.048, 0.009, 10.808]], "positions_angstrom": {"O1": [4.18, 3.76, 8.28], "O2": [5.96, 6.38, 5.42], "O3": [0.23, 6.99, 4.33], "O4": [0.62, 2.57, 6.99], "O5": [9.85, 4.39, 8.11], "O6": [0.27, 7.98, 7.55], "O7": [0.22, 4.17, 4.36], "O8": [7.71, 6.17, 3.17], "O9": [1.71, 3.65, 9.35], "O10": [9.76, 1.34, 1.84], "O11": [8.09, -0.69, 7.94], "O12": [7.61, 0.47, 4.57], "O13": [7.88, 9.4, 2.67], "O14": [1.5, 1.31, 2.19], "O15": [1.94, 10.64, 6.9], "O16": [4.22, 0.92, 4.02], "O17": [9.3, 4.05, 2.15], "O18": [-0.25, 9.26, 2.39], "O19": [7.07, 4.14, 0.46], "O20": [6.58, 1.28, 6.84], "O21": [6.93, 5.18, 7.94], "O22": [2.82, 6.62, 3.83], "O23": [0.93, 1.33, 10.35], "O24": [1.37, 5.54, 7.01], "O25": [4.03, 7.01, 0.28], "O26": [11.72, 9.63, -0.66], "O27": [4.0, 6.42, 8.24], "O28": [6.54, 8.11, 7.61], "O29": [1.69, 6.77, 1.56], "O30": [8.19, 8.28, 5.46], "O31": [10.54, 9.99, 5.22], "O32": [5.22, 7.27, 2.76], "O33": [5.82, 3.65, 5.78], "O34": [2.28, 9.43, 1.46], "O35": [6.67, 1.41, 1.3], "O36": [9.64, 6.09, 6.08], "O37": [5.17, 10.01, 1.73], "O38": [3.79, 4.3, 0.58], "O39": [10.69, 11.37, 8.3], "O40": [10.3, 1.82, 4.45], "O41": [3.21, 4.38, 5.56], "O42": [4.7, 4.45, 3.07], "O43": [3.5, 8.24, 6.4], "O44": [3.96, 1.74, 12.04], "O45": [5.71, 9.26, 9.97], "O46": [1.3, 6.37, 9.72], "O47": [8.92, 2.56, 9.82], "O48": [8.96, 7.36, 8.43], "O49": [3.56, 0.89, 9.41], "O50": [3.49, 1.9, 6.35], "O51": [9.5, 5.49, 10.38], "O52": [1.06, 3.85, 1.47], "O53": [8.34, 4.19, 4.85], "O54": [7.43, 7.45, 0.47], "O55": [6.28, 1.52, 9.4], "O56": [2.64, -1.31, 4.02], "O57": [9.92, 6.72, 1.88], "O58": [9.0, 9.52, 10.46], "O59": [2.86, 8.79, 9.02], "O60": [5.72, 9.3, 4.69], "O61": [5.0, 10.31, 7.2], "O62": [8.97, 2.26, 6.78], "O63": [6.28, 2.6, 3.51], "Sc64": [11.25, 5.75, 11.49], "Sc65": [3.24, 5.11, 9.64], "Sc66": [3.38, 10.79, 2.51], "Sc67": [5.12, 5.11, 7.04], "Sc68": [10.87, 2.71, 8.92], "Sc69": [2.15, 8.03, 10.79], "Sc70": [1.43, 8.18, 3.07], "Sc71": [5.54, 8.17, 0.94], "Sc72": [7.47, 2.34, 5.36], "Sc73": [6.38, 11.13, 3.12], "Sc74": [3.35, -0.17, 5.74], "Sc75": [2.03, 10.66, 8.92], "Sc76": [9.13, 8.59, 1.39], "Sc77": [4.24, 7.82, 4.6], "Sc78": [8.17, 4.42, 9.31], "Sc79": [-0.04, 2.64, 2.84], "Sc80": [10.2, 9.48, 8.8], "Sc81": [10.64, 6.22, 8.31], "Sc82": [-0.76, 7.9, 5.8], "Sc83": [5.21, 0.51, -0.06], "Sc84": [6.48, 4.84, 4.14], "Sc85": [7.56, 8.52, 9.39], "Sc86": [4.33, 2.88, 4.68], "Sc87": [2.22, 7.37, 7.64], "Sc88": [1.61, 5.48, 4.97], "Sc89": [9.98, 3.91, 6.11], "Sc90": [9.64, 5.66, 3.78], "Sc91": [8.02, 1.26, 8.33], "Sc92": [7.74, 6.69, 6.81], "Sc93": [9.41, 0.14, 3.63], "Sc94": [11.11, 11.64, 6.27], "Sc95": [8.35, 2.48, 0.98], "Sc96": [6.69, -0.76, 6.32], "Sc97": [8.23, 5.66, 1.2], "Sc98": [5.38, 3.2, 1.54], "Sc99": [2.4, 3.46, 7.21], "Sc100": [3.68, 5.93, 2.04], "Sc101": [4.72, 8.59, 8.21], "Sc102": [7.01, 8.0, 3.85], "Sc103": [4.85, 1.64, 7.94], "Sc104": [0.61, 10.67, 1.03], "Si105": [2.25, 2.61, 11.27]}}, "gap_in_hse06_ev": 5.31, "gap_in_r2scan_ev": 3.99, "levels": [{"charges": "+1/0", "above_valence_edge_in_hse06_ev": 4.6, "below_conduction_edge_in_hse06_ev": 0.71, "above_valence_edge_in_r2scan_ev": 3.68, "notes_on_hse06": ["Here a carrier lies mainly on the film's atoms beyond the defect's first neighbours at charge 0, in a trap that the film has anyway or that the defect made."]}, {"charges": "0/−1", "above_valence_edge_in_hse06_ev": 5.37, "below_conduction_edge_in_hse06_ev": -0.06, "above_valence_edge_in_r2scan_ev": 4.04, "notes_on_hse06": ["Here it lies above the conduction edge, so charge −1 is at best metastable.", "Here a carrier lies mainly on the film's atoms beyond the defect's first neighbours at charge 0, in a trap that the film has anyway or that the defect made."]}], "vertical_levels": [{"from_charge": "−1", "to_charge": "0", "above_valence_edge_in_hse06_ev": 2.69, "below_conduction_edge_in_hse06_ev": 2.62}], "states_in_hse06": [{"charge": "+1", "unpaired_electrons": 0, "lowest_of_the_charges_tried_at_fermi_levels": "below 4.60 eV", "formation_energy_in_r2scan_ev": 0.34, "correction_included_in_hse06_ev": -0.05, "bonds_of_the_added_Si": "O at 1.65, O at 1.65, O at 1.67, O at 1.67 Å", "unpaired_electrons_tried_in_either_method": [0], "starts": {"HSE06": 1, "r²SCAN": 11}, "largest_force_ev_per_angstrom": 0.008, "relaxed_positions_of_atoms_that_moved_over_0.15_angstrom": {"O1": [4.25, 3.69, 8.16], "O5": [9.98, 4.4, 8.02], "O6": [0.14, 7.91, 7.66], "O7": [0.35, 4.26, 4.35], "O9": [2.01, 3.55, 9.57], "O10": [9.63, 1.54, 1.78], "O12": [7.59, 0.88, 4.04], "O13": [7.47, 9.24, 2.42], "O14": [1.24, 1.09, 2.49], "O15": [1.77, 10.51, 6.97], "O16": [4.46, 1.48, 3.32], "O17": [9.75, 4.39, 2.06], "O18": [-0.41, 9.35, 2.42], "O19": [7.36, 4.35, -0.03], "O20": [6.65, 1.16, 6.72], "O21": [6.93, 4.98, 7.61], "O23": [0.98, 1.46, 10.44], "O31": [10.34, 10.12, 5.29], "O33": [5.83, 3.5, 5.42], "O35": [6.33, 1.46, 1.2], "O36": [9.6, 6.13, 5.93], "O37": [4.92, 10.06, 1.54], "O38": [4.11, 4.53, 0.62], "O40": [10.31, 1.98, 4.52], "O41": [3.24, 4.46, 5.7], "O42": [4.49, 4.36, 3.2], "O44": [3.39, 1.9, 11.57], "O46": [1.56, 6.37, 9.63], "O48": [8.72, 6.88, 8.47], "O49": [3.55, 0.82, 9.15], "O50": [3.41, 1.79, 6.21], "O51": [9.87, 5.49, 10.31], "O52": [1.32, 3.56, 1.28], "O55": [6.23, 1.38, 9.28], "O56": [2.68, -1.17, 4.06], "O58": [9.05, 9.35, 10.42], "O63": [6.93, 3.75, 2.31], "Sc64": [11.17, 5.58, 11.74], "Sc65": [3.45, 5.17, 9.69], "Sc66": [3.23, 10.86, 2.48], "Sc67": [5.08, 5.05, 6.88], "Sc68": [10.68, 2.7, 8.93], "Sc73": [6.3, 10.89, 2.91], "Sc74": [3.14, -0.34, 5.91], "Sc78": [8.24, 4.66, 9.11], "Sc81": [10.69, 6.2, 8.48], "Sc83": [5.04, 0.5, -0.23], "Sc84": [6.52, 4.83, 3.93], "Sc85": [7.59, 8.38, 9.35], "Sc86": [4.11, 2.95, 4.67], "Sc92": [7.7, 6.6, 6.69], "Sc93": [9.47, 0.37, 3.6], "Sc95": [8.01, 2.6, 0.91], "Sc96": [6.63, -0.9, 6.4], "Sc98": [5.03, 3.1, 1.7], "Sc103": [4.88, 1.57, 7.78], "Si105": [2.04, 2.64, 10.97]}}, {"charge": "0", "unpaired_electrons": 1, "carriers": "some trapped elsewhere in the film", "lowest_of_the_charges_tried_at_fermi_levels": "above 4.60 eV", "formation_energy_in_r2scan_ev": 4.02, "bonds_of_the_added_Si": "O at 1.65, O at 1.65, O at 1.66, O at 1.67 Å", "atoms_with_most_spin": [{"atom": "Sc87", "spin": 0.33, "from_the_added_atom_angstrom": 5.7, "bonds": "O at 2.10, O at 2.13, O at 2.14, O at 2.15, O at 2.18, O at 2.35 Å"}, {"atom": "Sc88", "spin": 0.3, "from_the_added_atom_angstrom": 5.8, "bonds": "O at 2.04, O at 2.05, O at 2.08, O at 2.12, O at 2.20 Å"}], "other_minima": [{"uncorrected_energy_over_this_in_hse06_ev": 1.21, "unpaired_electrons": 1, "carriers": "on or beside the defect"}, {"uncorrected_energy_over_this_in_hse06_ev": 1.25, "unpaired_electrons": 1, "carriers": "on or beside the defect"}], "unpaired_electrons_tried_in_either_method": [1], "starts": {"HSE06": 3, "r²SCAN": 18}, "largest_force_ev_per_angstrom": 0.034, "relaxed_positions_of_atoms_that_moved_over_0.15_angstrom": {"O6": [0.1, 7.88, 7.71], "O7": [0.34, 4.26, 4.38], "O8": [7.83, 6.27, 3.18], "O9": [2.01, 3.55, 9.58], "O10": [9.64, 1.55, 1.79], "O12": [7.6, 0.9, 4.04], "O13": [7.47, 9.24, 2.43], "O14": [1.25, 1.11, 2.51], "O15": [1.79, 10.5, 6.96], "O16": [4.46, 1.5, 3.32], "O17": [9.77, 4.4, 2.07], "O18": [-0.42, 9.37, 2.41], "O19": [7.36, 4.34, -0.03], "O20": [6.66, 1.18, 6.72], "O21": [6.92, 4.98, 7.6], "O23": [0.98, 1.47, 10.46], "O24": [1.34, 5.36, 7.19], "O25": [4.05, 7.16, 0.31], "O31": [10.37, 10.11, 5.28], "O33": [5.83, 3.51, 5.42], "O35": [6.33, 1.46, 1.2], "O37": [4.92, 10.07, 1.55], "O38": [4.1, 4.54, 0.61], "O40": [10.32, 1.98, 4.52], "O41": [3.25, 4.51, 5.71], "O42": [4.5, 4.38, 3.19], "O44": [3.39, 1.91, 11.58], "O46": [1.52, 6.35, 9.69], "O48": [8.69, 6.85, 8.5], "O49": [3.54, 0.83, 9.15], "O50": [3.43, 1.8, 6.2], "O51": [9.87, 5.42, 10.3], "O52": [1.33, 3.57, 1.29], "O55": [6.22, 1.4, 9.28], "O56": [2.7, -1.15, 4.06], "O57": [9.92, 6.85, 1.8], "O58": [9.03, 9.36, 10.42], "O60": [5.74, 9.44, 4.62], "O63": [6.94, 3.75, 2.32], "Sc64": [11.2, 5.6, 11.7], "Sc65": [3.42, 5.19, 9.69], "Sc66": [3.24, 10.87, 2.49], "Sc67": [5.07, 5.07, 6.88], "Sc68": [10.68, 2.7, 8.93], "Sc73": [6.3, 10.9, 2.92], "Sc74": [3.19, -0.32, 5.92], "Sc78": [8.23, 4.67, 9.11], "Sc81": [10.71, 6.17, 8.49], "Sc83": [5.04, 0.5, -0.24], "Sc84": [6.54, 4.84, 3.94], "Sc85": [7.58, 8.37, 9.35], "Sc86": [4.1, 2.98, 4.67], "Sc88": [1.63, 5.68, 5.12], "Sc93": [9.48, 0.38, 3.6], "Sc95": [8.02, 2.59, 0.91], "Sc96": [6.64, -0.9, 6.41], "Sc98": [5.03, 3.12, 1.69], "Sc103": [4.88, 1.6, 7.79], "Si105": [2.04, 2.65, 10.98]}}, {"charge": "−1", "unpaired_electrons": 0, "carriers": "on or beside the defect", "formation_energy_in_r2scan_ev": 8.06, "correction_included_in_hse06_ev": 0.19, "bonds_of_the_added_Si": "O at 1.72, O at 1.73, O at 1.75, Sc at 2.69 Å", "other_minima": [{"uncorrected_energy_over_this_in_hse06_ev": -0.38, "unpaired_electrons": 2, "carriers": "some trapped elsewhere in the film"}, {"uncorrected_energy_over_this_in_hse06_ev": -0.35, "unpaired_electrons": 0, "carriers": "some trapped elsewhere in the film"}], "unpaired_electrons_tried_in_either_method": [0, 2], "starts": {"HSE06": 3, "r²SCAN": 34}, "largest_force_ev_per_angstrom": 0.037, "relaxed_positions_of_atoms_that_moved_over_0.15_angstrom": {"O1": [4.1, 3.63, 8.16], "O5": [9.82, 4.35, 7.9], "O6": [0.12, 7.89, 7.71], "O8": [7.85, 6.25, 3.25], "O9": [1.33, 3.95, 8.91], "O10": [9.7, 1.49, 1.8], "O12": [7.63, 0.82, 4.12], "O13": [7.51, 9.2, 2.49], "O14": [1.28, 1.06, 2.6], "O16": [4.41, 1.08, 3.8], "O17": [9.74, 4.3, 2.03], "O19": [7.29, 4.26, -0.01], "O21": [6.86, 4.95, 7.68], "O23": [1.17, 1.55, 10.49], "O24": [1.32, 5.65, 6.9], "O25": [4.06, 7.43, 0.51], "O26": [11.8, 9.78, -0.6], "O33": [5.81, 3.47, 5.43], "O35": [6.44, 1.5, 1.32], "O36": [9.53, 6.11, 5.84], "O37": [5.01, 10.07, 1.64], "O38": [4.34, 4.84, 0.51], "O39": [10.78, 11.44, 8.4], "O42": [4.57, 4.26, 3.09], "O44": [3.57, 1.84, 11.93], "O45": [5.86, 9.23, 10.01], "O46": [1.53, 6.42, 9.68], "O48": [8.73, 6.79, 8.51], "O49": [3.61, 0.79, 9.31], "O51": [9.9, 5.33, 10.3], "O52": [1.4, 3.56, 1.44], "O54": [7.49, 7.3, 0.45], "O58": [9.12, 9.26, 10.46], "O63": [7.07, 3.86, 2.33], "Sc64": [11.21, 5.51, 11.73], "Sc65": [3.16, 4.81, 9.66], "Sc67": [5.02, 5.05, 6.95], "Sc71": [5.72, 8.27, 1.07], "Sc73": [6.32, 10.89, 3.01], "Sc74": [3.27, -0.27, 5.86], "Sc78": [8.23, 4.65, 9.14], "Sc81": [10.82, 6.0, 8.5], "Sc84": [6.52, 4.82, 3.99], "Sc85": [7.64, 8.31, 9.4], "Sc86": [4.12, 2.89, 4.63], "Sc89": [10.0, 3.84, 5.96], "Sc92": [7.7, 6.55, 6.75], "Sc93": [9.51, 0.33, 3.63], "Sc95": [8.17, 2.58, 0.94], "Sc96": [6.64, -0.93, 6.5], "Sc97": [8.17, 5.52, 1.3], "Sc98": [5.3, 3.38, 1.4], "Sc100": [3.76, 6.06, 2.02], "Sc101": [4.73, 8.5, 8.35], "Si105": [2.33, 2.7, 11.1]}}]}